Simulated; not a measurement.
{"formula": "Sr11(CN2)2N6", "space_group": "P4_2/mnm", "property": "refractive index and optical absorption", "method": {"name": "r²SCAN by independent particles, moved to HSE06's gap, without excitons, local fields, phonons or spin–orbit coupling", "program": "dft", "known_error": "In our tests on 54 crystals with direct gaps over 1.2 eV, it missed the refractive index measured below the gap by 3% on average, while Abbe numbers were about a quarter too high, and absorption near the edge was often only half the measured."}, "notes": ["Local fields, which are strong in a molecule or a molecular ion, would lower the index most along its bonds, and can halve the birefringence.", "The onsets share the error of HSE06's gap. In our tests on 150 semiconductors to which it gave 1 to 4 eV, HSE06 missed the measured gap by 0.3 eV on average, and was up to about 1 eV too narrow in ionic ones."], "values": {"refractive_index_at_long_wavelengths": 2.28, "electronic_permittivity": 5.21, "refractive_index_at_589_nm": 2.67, "refractive_index_at_589_nm_by_polarisation": {"across c": 2.76, "along c": 2.48}, "birefringence_at_long_wavelengths": 0.171, "birefringence_at_589_nm": 0.283, "abbe_number": null, "onset_of_direct_absorption_at_1_per_μm_eV": 1.83, "onset_above_band_gap_eV": 0.48, "onset_of_direct_absorption_at_10_per_μm_eV": 2.81, "direct_absorption_at_589_nm_per_μm": 6.0, "efficiency_of_an_ideal_solar_cell_0.5_μm_thick_by_direct_absorption_percent": 19.2}, "structure": {"cell": {"a": 15.372, "c": 3.868}, "sites": [["Sr", "2a", 0, 0, 0], ["Sr", "4f", 0.1705, 0.1705, 0], ["Sr", "8i", 0.1185, 0.6118, 0], ["Sr", "8i", 0.2948, 0.4795, 0], ["C", "4g", 0.1813, 0.8187, 0], ["N", "4g", 0.1244, 0.8756, 0], ["N", "4g", 0.2379, 0.7621, 0], ["N", "4g", 0.4087, 0.5913, 0], ["N", "8i", 0.0328, 0.31, 0]], "relaxed_in": "r²SCAN", "starting_structure": "a calculated one from the Materials Project"}, "ground_state": {"method": "r²SCAN", "program": "dft", "energy_above_hull_meV_per_atom": 0, "magnetic_order": "none"}, "notes_on_the_results": {"notes": ["Every transition is moved up by 0.48 eV, which makes the least direct gap 1.35 eV, as in HSE06. That is also its band gap.", "The transition across r²SCAN's least direct gap, at Γ, is weak: its Kane energy 2|p|²/m is 0.04 eV, as a mean over polarisations (0.00 across c and 0.11 along c). That is summed over the 2 transitions within about 0.03 eV of the lowest. The first transition at that point whose mean Kane energy is 1 eV or more lies 2.40 eV higher.", "Direct absorption that is under 1 per μm, but can still matter in a thick piece, begins at the least direct gap of 1.35 eV.", "Some polarisation reaches 1 per μm at 1.82 eV, and at 2.05 eV all of them do, a spread of 0.23 eV. By axis, it is first reached at 1.82 eV across c and 2.05 eV along c.", "Up to 8 eV, the mean ε₂, smoothed by 0.1 eV, has peaks of 4.9 at 4.0 eV, 4.6 at 6.4 eV and 3.9 at 7.3 eV.", "Light of 589 nm lies above the direct gap, so the index there is the real part of a complex one, which we haven't tested and which can change fast with the wavelength. The mean index doesn't rise from 656 nm to 486, where it is 2.62 and 2.49, so it has no Abbe number.", "Sunlight (AM1.5G) offers 34.7 mA/cm² above the band gap of 1.35 eV, of which a film 500 nm thick on a mirror, with no reflection at its front, absorbs 20.0. With only the radiative loss of a perfect absorber with that gap, a film's efficiency would be 19.2%.", "The remaining notes are on the crystal's structure and ground state.", "At its size, the gap in r²SCAN is typically 20 to 40% too narrow, by our tests, and can be under half the real one."]}, "run_times": {"this_property": ["HSE06 single point with band energies (46 atoms, 6 k-points, bands at 5 k-points): 38 s on 32 vCPUs (AMD EPYC).", "r²SCAN single point with independent-particle optics (46 atoms, 40 k-points, 20-point k-mesh for the optics, 453 bands, k·p interpolation between the k-points): 2.3 min on 16 vCPUs (AMD EPYC).", "r²SCAN single point with independent-particle optics (46 atoms, 40 k-points, 1 k-point for the optics, 174 empty bands): 53 s on 16 vCPUs (AMD EPYC).", "Together these used 72 vCPU-minutes."]}}